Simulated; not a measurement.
{"material": "amorphous C₈₇Si₁₃ at 2.478 g/cm³", "family": "covalent amorphous films", "design": {"base": "C", "second": "Si", "second_percent": 13, "third": null, "third_percent": 0, "fourth": null, "fourth_percent": 0, "packing": 80}, "nominal_atomic_percent": {"C": 87.0, "Si": 13.0}, "method": "One cell of this glass, which learned potentials quenched from the melt and DFT then relaxed. One cell's values scatter about the glass's. Springs hindered gas molecules from forming while it was hot, and where there is Si they also hinder any O from bonding to C or H. The density is an input. So fast a quench leaves far more dangling bonds than a real film has, and the composition may really crystallise or unmix. VASP then calculated the cells in r²SCAN+rVV10 at one k-point, without spin. A cell counts as relaxed if no force is over 0.15 eV/Å. A learned potential proposes how the ions follow a strain or a field, and directions in which it slides are pinned. That can leave one cell's modulus a fifth too high. The moduli are Voigt's averages, an upper bound. Neighbours are counted within 0.4 Å of the sum of their covalent radii but not across four-membered rings, and their means are over the atoms other than hydrogen. The mean bond length averages each kind of bond's median, and leaves out bonds to hydrogen. The formation energy is from the elements' crystals and molecules, whose runs had their own cutoff and k-meshes, with no correction. The electrons' responses are plain r²SCAN's. The spectrum is of independent electrons on a finer mesh, with the empty bands raised by HSE06's shift. The index is at 633 nm, from ε∞ in a finite field, with that spectrum's dispersion. A defect's absorption can pull a cell's index below √ε∞.", "check_against_measurements": {"summary": "Against measurements on deposited films, at their measured densities, this method's mean error, and its root-mean-square error in a change, were: Young's modulus 15% high and 31% (9 cases, and 4 with no value); index 31% high and 76% (10 cases, and 7 with no value); dielectric constant κ 4% low and 23% (13 cases, and 1 with no value). Over amorphous materials of all sorts, they were 1% high and 2% for 50 bond lengths, and 1% high and 13% for 53 coordination numbers. The index did no better than predicting no change. No formation energy or thermal conductivity was compared.", "properties": {"Young's modulus": {"bar": "missed, with an error in a change of 31%, against a bar of 22% and 143% for predicting no change", "least_change_taken_as_resolved": "37%"}, "dielectric constant κ": {"bar": "missed, with an error in a change of 23%, against a bar of 15% and 40% for predicting no change", "least_change_taken_as_resolved": "27%"}, "mean bond length": {"bar": "missed, with an error in a change of 2.7% among films, against a bar of 2% and 22% for predicting no change", "least_change_taken_as_resolved": "4%"}, "mean coordination number": {"bar": "missed, with an error in a change of 13% (15% among films), against a bar of 10% and 69% for predicting no change", "least_change_taken_as_resolved": "17%"}}, "failed": {"refractive index": "an error in a change of 76%, against a bar of 3.5% and 18% for predicting no change"}}, "atoms_in_the_cell": {"C": 87, "Si": 13}, "density_g_per_cm3": 2.478, "youngs_modulus_gpa": 234.252, "mean_coordination": 3.26, "mean_bond_length_angstrom": 1.592, "formation_energy_ev_per_atom": 0.591, "pressure_gpa": -0.361, "bulk_modulus_gpa": 162.718, "shear_modulus_gpa": 92.953, "failures": [], "structure_from_the_learned_potential": {"cubic_cell_side_angstrom": 9.813, "positions_angstrom": {"C": [[8.559, 3.211, 4.621], [0.114, 6.641, 7.158], [4.172, 5.49, 9.177], [5.209, 1.477, 1.432], [0.218, 2.805, 8.386], [9.411, 1.089, 2.931], [8.07, 6.526, 0.522], [7.448, 2.856, 7.811], [6.022, 3.127, 8.165], [8.37, 8.863, 3.303], [2.03, 7.782, 8.183], [8.59, 4.265, 9.546], [7.552, 9.052, 0.352], [4.078, 8.529, 5.527], [8.975, 3.028, 5.876], [1.868, 5.944, 0.521], [0.561, 0.112, 3.283], [7.806, 3.782, 2.541], [2.702, 5.332, 3.362], [5.386, 6.27, 7.264], [7.686, 6.298, 5.994], [8.16, 0.376, 2.815], [6.268, 5.979, 6.212], [2.843, 5.051, 9.757], [5.142, 8.746, 6.397], [1.71, 7.395, 0.557], [8.353, 0.736, 6.874], [1.0, 3.384, 9.585], [7.31, 2.573, 4.356], [5.588, 2.788, 2.298], [3.828, 0.872, 1.526], [6.264, 9.51, 6.062], [0.959, 5.543, 6.909], [4.733, 0.924, 4.538], [0.551, 0.827, 9.774], [0.391, 7.764, 0.892], [3.789, 5.733, 2.976], [1.595, 4.567, 3.486], [8.54, 3.263, 8.578], [5.079, 3.998, 5.156], [6.002, 5.988, 3.853], [4.159, 5.42, 7.553], [7.218, 6.659, 3.788], [0.723, 7.832, 7.725], [0.142, 2.474, 2.809], [5.011, 6.324, 2.923], [7.534, 7.76, 0.333], [1.94, 0.265, 3.092], [0.532, 5.517, 0.806], [6.131, 8.417, 2.537], [0.678, 7.568, 4.17], [3.911, 9.542, 4.507], [7.116, 4.391, 1.478], [7.264, 7.95, 3.229], [7.871, 2.112, 6.54], [5.022, 8.684, 7.846], [8.258, 6.295, 4.709], [4.657, 6.87, 9.496], [4.677, 7.719, 0.803], [2.675, 9.193, 3.881], [2.562, 1.312, 2.199], [0.293, 1.34, 8.492], [9.492, 0.446, 7.598], [5.738, 5.18, 5.049], [4.485, 0.114, 8.533], [0.262, 4.992, 3.641], [6.858, 1.912, 5.435], [9.113, 3.769, 3.351], [7.534, 9.391, 6.702], [6.905, 2.851, 3.052], [2.405, 8.293, 9.478], [9.701, 6.257, 4.229], [9.434, 6.598, 0.93], [8.282, 8.291, 7.28], [9.753, 8.674, 3.671], [5.917, 0.856, 5.327], [7.51, 5.158, 0.234], [9.474, 8.83, 7.942], [0.079, 4.395, 0.213], [2.467, 3.7, 9.452], [5.191, 7.485, 2.108], [3.329, 2.634, 9.025], [8.524, 6.953, 6.951], [2.975, 7.581, 5.534], [5.189, 7.392, 8.267], [5.834, 3.884, 1.349], [2.078, 7.988, 4.499]], "Si": [[4.5, 3.635, 6.889], [2.95, 1.17, 7.934], [3.795, 9.263, 0.322], [1.042, 2.051, 1.188], [4.416, 2.738, 3.878], [5.028, 1.871, 9.264], [2.004, 2.732, 3.607], [9.419, 9.136, 0.047], [0.661, 3.702, 6.749], [5.771, 4.507, 9.47], [6.631, 0.191, 1.758], [2.629, 6.401, 6.965], [2.542, 2.484, 6.01]]}}, "structure_relaxed_by_dft": {"cubic_cell_side_angstrom": 9.813, "positions_angstrom": {"C": [[8.572, 3.185, 4.604], [0.135, 6.616, 7.17], [4.176, 5.511, 9.198], [5.212, 1.497, 1.445], [0.246, 2.798, 8.377], [9.39, 1.082, 2.888], [8.062, 6.532, 0.528], [7.482, 2.86, 7.791], [6.081, 3.119, 8.173], [8.338, 8.871, 3.314], [2.033, 7.76, 8.24], [8.608, 4.245, 9.549], [7.538, 9.058, 0.336], [4.094, 8.518, 5.497], [9.0, 2.993, 5.86], [1.856, 5.959, 0.519], [0.542, 0.117, 3.262], [7.778, 3.792, 2.55], [2.677, 5.286, 3.313], [5.388, 6.279, 7.274], [7.685, 6.308, 5.989], [8.139, 0.383, 2.783], [6.268, 5.976, 6.228], [2.853, 5.069, 9.771], [5.149, 8.73, 6.379], [1.71, 7.408, 0.61], [8.369, 0.719, 6.884], [1.033, 3.405, 9.543], [7.332, 2.537, 4.346], [5.566, 2.785, 2.314], [3.822, 0.92, 1.521], [6.279, 9.5, 6.06], [0.964, 5.519, 6.923], [4.763, 0.906, 4.518], [0.58, 0.812, 9.777], [0.393, 7.766, 0.954], [3.767, 5.714, 2.955], [1.567, 4.552, 3.505], [8.577, 3.253, 8.572], [5.086, 3.962, 5.231], [5.97, 5.965, 3.866], [4.171, 5.428, 7.571], [7.176, 6.665, 3.798], [0.742, 7.812, 7.782], [0.126, 2.485, 2.78], [4.979, 6.333, 2.941], [7.5, 7.745, 0.336], [1.932, 0.302, 3.115], [0.527, 5.516, 0.833], [6.082, 8.447, 2.58], [0.65, 7.574, 4.165], [3.94, 9.516, 4.471], [7.08, 4.413, 1.476], [7.219, 7.969, 3.26], [7.907, 2.098, 6.529], [5.026, 8.684, 7.824], [8.232, 6.317, 4.705], [4.682, 6.884, 9.508], [4.703, 7.751, 0.805], [2.677, 9.206, 3.885], [2.576, 1.378, 2.234], [0.328, 1.327, 8.486], [9.51, 0.43, 7.61], [5.725, 5.157, 5.078], [4.483, 0.132, 8.477], [0.231, 5.001, 3.644], [6.892, 1.886, 5.428], [9.097, 3.769, 3.337], [7.54, 9.388, 6.734], [6.891, 2.849, 3.049], [2.416, 8.309, 9.535], [9.671, 6.267, 4.205], [9.434, 6.59, 0.998], [8.313, 8.276, 7.283], [9.727, 8.692, 3.682], [5.935, 0.836, 5.314], [7.516, 5.145, 0.226], [9.494, 8.807, 7.978], [0.097, 4.389, 0.208], [2.492, 3.73, 9.417], [5.135, 7.516, 2.15], [3.405, 2.737, 8.858], [8.544, 6.947, 6.954], [2.959, 7.579, 5.519], [5.199, 7.399, 8.269], [5.802, 3.91, 1.373], [2.065, 7.987, 4.493]], "Si": [[4.481, 3.601, 7.002], [3.019, 1.216, 7.78], [3.806, 9.321, 0.308], [1.075, 2.076, 1.17], [4.448, 2.73, 3.945], [5.047, 1.886, 9.242], [1.902, 2.702, 3.601], [9.409, 9.13, 0.085], [0.666, 3.694, 6.72], [5.77, 4.493, 9.481], [6.62, 0.178, 1.739], [2.648, 6.405, 6.973], [2.486, 2.467, 5.875]]}}, "run_times": ["melt and quenches on learned NEPs in LAMMPS, and an anneal on PET-MAD-S 1.6, 6 runs (100 atoms): 3,496 to 5,379 s each on 4 vCPUs (AMD EPYC, Intel Xeon).", "r²SCAN+rVV10 relaxation in VASP, 4 runs (100 atoms): 288 to 594 s each on 16 vCPUs (AMD EPYC, Intel Xeon).", "r²SCAN response to a field in VASP (100 atoms): 2,285 s on 16 vCPUs (AMD EPYC).", "r²SCAN+rVV10 force constants in VASP (100 atoms): 650 s on 16 vCPUs (AMD EPYC).", "r²SCAN+rVV10 elastic constants in VASP, 4 runs (100 atoms): 870 to 1,468 s each on 16 vCPUs (AMD EPYC).", "HSE06 levels in VASP, 3 runs (100 atoms): 72 to 347 s each on 16 vCPUs (AMD EPYC).", "r²SCAN optical spectrum in VASP, 3 runs (100 atoms): 341 to 498 s each on 16 vCPUs (AMD EPYC).", "r²SCAN response to a field in VASP, with no result, 2 runs: 39 to 3,979 s each on 16 vCPUs (AMD EPYC)."]}